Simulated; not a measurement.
{"formula": "Sr2TaN3", "space_group": "C2/c", "property": "relaxed structure and formation energy", "method": {"name": "r²SCAN", "program": "dft", "known_error": "On compounds other than oxides and halides in our tests, it missed measured formation enthalpies by 0.06 eV per atom and volumes by 1.6% on average. Its competing phases and elements may have used any of our builds. Put on one zero, their energies agreed within 0.13 meV per atom in nine of ten, but about one magnetic run in fifty ended in another state."}, "notes": ["A learned potential took the relaxation's first steps, and DFT finished it. No distortion of lower symmetry was looked for, except any that an order of spins or orbitals brings, so the crystal may be unstable against one.", "The values with spin–orbit coupling rest on a further run, with no atom moved. All the others leave it out.", "The hull is built from a list of measured and predicted phases of these elements, in the same method. Most of those were relaxed by a learned potential and then loosely by DFT, which in a few left the potential's cell as it was.", "In our tests the cohesive energies of 22 transition metals missed by 0.4 eV per atom on average, and a compound carries its elements' errors in proportion.", "A label such as Sr1 counts that element's sites, in the structure's order.", "The formation energy is relative to fcc Sr (ferromagnetic in r²SCAN, unlike the real metal; the moments lower that metal by about 8 meV per Sr atom), bcc Ta and N₂ molecules.", "The gap in r²SCAN is typically 20 to 30% too narrow, by our tests."], "values": {"formation_energy_eV_per_atom": -1.356, "energy_above_hull_meV_per_atom": 0, "cohesive_energy_eV_per_atom": 5.68, "band_gap_eV": 2.9, "gap_is_direct": false, "least_direct_gap_eV": 2.93, "density_g_per_cm3": 6.2, "volume_Å3_per_atom": 17.78, "magnetic_order": "none", "formation_energy_with_spin_orbit_eV_per_atom": -1.356, "band_gap_with_spin_orbit_eV": 2.89, "least_direct_gap_with_spin_orbit_eV": 2.91, "dimensions_of_bonding": 3, "is_polar": false, "nearest_neighbours_Å": {"Ta–N": 1.9, "Sr–N": 2.59}, "neighbours": {"Sr1": "7 N (6 at 2.59 to 2.86 and 1 at 3.37 Å) and 1 Ta at 3.29 Å", "Sr2": "7 N (3 at 2.60 to 2.64 and 4 at 3.01 to 3.49 Å) and 2 Ta at 3.34 and 3.40 Å [1 more N at 3.83 Å]", "Ta": "4 N at 1.90 to 1.99 Å, 4 Sr at 3.29 to 3.41 Å and 1 Ta at 3.50 Å [TaN₄ tetrahedron, angles 105 to 116°]", "N1": "2 Ta at 1.99 Å (123° apart) and 4 Sr (2 at 2.79 and 2 at 3.14 Å)", "N2": "2 Ta at 1.97 Å (179° apart) and 4 Sr (2 at 2.86 and 2 at 3.01 Å)", "N3": "1 Ta at 1.92 Å and 5 Sr (3 at 2.59 to 2.64, 1 at 3.04 and 1 at 3.49 Å)", "N4": "1 Ta at 1.90 Å and 5 Sr (4 at 2.61 to 2.79 and 1 at 3.37 Å)"}, "shortest_distances_of_other_pairs_Å": {"Sr–Sr": 3.59}, "lowest_mixture_of_other_formulas": [{"formula": "Sr5TaN5", "space_group": "Pbcm", "share_of_atoms": 0.611, "formation_energy_eV_per_atom": -1.134, "structure_is_by_analogy": true}, {"formula": "SrTa2N4", "space_group": "Cmcm", "share_of_atoms": 0.389, "formation_energy_eV_per_atom": -1.306, "structure_is_from": "Alexandria"}], "energy_above_that_mixture_meV_per_atom": -156}, "measured": ["Measured at an unlisted temperature: a = 5.984 Å, b = 11.283 Å, c = 12.581 Å and β = 92.26° (Journal of Alloys and Compounds 348, 80, 2003; COD 1531138). The relaxed volume is 0.5% larger. In the measured cell, the relaxed fractional coordinates put every atom within 0.18 Å of its measured place.", "Measured: volume 17.68 Å³/atom (diffraction)."], "structure": {"cell": {"a": 6.014, "b": 11.276, "c": 12.593, "beta": 92.23}, "sites": [["Sr", "8f", 0.2309, 0.116, 0.4234], ["Sr", "8f", 0.2445, 0.2013, 0.8594], ["Ta", "8f", 0.2347, 0.4982, 0.3364], ["N", "4e", 0, 0.5822, 0.25], ["N", "4e", 0, 0.9999, 0.25], ["N", "8f", 0.1714, 0.3373, 0.3745], ["N", "8f", 0.2117, 0.0934, 0.0411]], "relaxed_in": "r²SCAN", "before_relaxation": {"source": "a measured one from the Crystallography Open Database", "space_group": "C2/c", "cell": {"a": 5.984, "b": 11.283, "c": 12.581, "beta": 92.26}, "sites": [["Sr", "8f", 0.2321, 0.1136, 0.4236], ["Sr", "8f", 0.2407, 0.2014, 0.8578], ["Ta", "8f", 0.2349, 0.4992, 0.3361], ["N", "4e", 0, 0.5804, 0.25], ["N", "4e", 0, 0.9986, 0.25], ["N", "8f", 0.1588, 0.34, 0.3622], ["N", "8f", 0.2266, 0.0901, 0.0441]]}}, "notes_on_the_results": {"notes": ["Through its 7 N, Sr1 shares a face with 1 Sr, edges with 8 Sr and 4 Ta, and corners with 7 Sr and 1 Ta. Through its 7 N, Sr2 shares faces with 2 Sr, edges with 7 Sr and 3 Ta, and corners with 5 Sr and 3 Ta. Through its 4 N, Ta shares edges with 7 Sr, and corners with 4 Sr and 2 Ta (Ta–N–Ta 123 to 179°).", "An estimate puts this formula's other structure higher. It rests on a stored DFT result in the DFT code's r²SCAN+rVV10, shifted by a fit to the scale of the DFT code's r²SCAN. Only the shift depends on a structure that a learned potential relaxed. The nearest is in space group Cmc2_1, and is estimated to lie about 5 meV per atom higher.", "The relaxed crystal is itself among the listed phases, one from the Materials Project, and the Materials Project or the COD lists a sample in its space group.", "No moments survive from a start with parallel spins.", "The band gap is indirect, from a point near k = (0.07, 1, 0.1) to a point near k = (0, 0.71, 0). At their nearest, the two edges' k-points lie 0.19 Å⁻¹ apart. The least direct gap lies at a point near k = (0, 0.76, 0). Here k is in the reciprocal axes of the conventional cell."]}, "run_times": {"relaxation_and_ground_state": ["The learned potential PET-MAD, first guess at the structure, which DFT may not use (24 atoms): 18 s on 4 vCPUs (Intel Xeon).", "r²SCAN single point, 3 runs (24 atoms): from 9 s (16 k-points) to 2.0 min (24 k-points, spin-polarised) on 4 vCPUs, summing to 2.8 min.", "r²SCAN relaxation (24 atoms, 24 k-points, 6 steps): 62 s on 4 vCPUs (Intel Xeon Platinum 8259CL).", "r²SCAN single point with band energies, 3 runs (24 atoms, 24 k-points): from 3 s (bands at 95 k-points) to 3 s (bands at 81 k-points) on one H100 GPU, summing to 9 s.", "r²SCAN+SOC single point with band energies (24 atoms, 16 k-points, bands at 14 k-points): 17 s on 16 vCPUs (AMD EPYC).", "Together these used 21 vCPU-minutes and 9 s of an H100."]}}